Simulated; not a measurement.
{"what": "Modifying a surface, as before an etch: added HF, on hydroxylated monoclinic HfO₂(-111), with 2.3 terminal OH and 2.3 bridging OH per nm²", "coverage": "6 HF molecules in the cell, which is 4.6 per nm², or 2 for each (1×1) cell of the unreconstructed face", "series": "The coverage changes, through 1, 2, 4, 6 and 8 in the cell.", "method": "Plane-wave PAW DFT in our DFT code, with a smooth cutoff centred on 570 eV, a Γ-centred 2×2 mesh, a dipole correction, and Gaussian smearing of 0.02 eV, extrapolated to zero. Slabs and gases were relaxed in r²SCAN+rVV10. RPBE, rev-vdW-DF2 and HSE06 are single points on the r²SCAN+rVV10 structures and lattice, and of those only rev-vdW-DF2 has dispersion. The cell keeps the untreated lattice, so a modified layer can be strained. Energies have no zero-point, thermal or spin–orbit terms, and none is a barrier. Each slab's energy had a search for lower electronic states, spin-polarised ones included (a lighter one in HSE06). Each gas is the lowest of a few shapes, in each functional's own lowest spin, which needn't be the measured ground state.", "starting_surface": "Hf₃₆H₁₂O₇₈, over 131.0 Å². The slab was cut from the bulk crystal, with 3 trilayers, of which the lowest is held. Water was split on it, at places that were sought with the learned potential PET-MAD and ranked in r²SCAN+rVV10. Its back has the same ending, which is held too. A terminal OH can lean over to bridge two Hf at almost no change of energy, so an adsorbate can move it. On the like face of ZrO₂ every OH is bridging.", "search": "Basin hopping with short anneals, on the learned potentials PET-MAD-XS and PET-MAD-S (1.6), which have no spin, tried 13,875 structures, with the added atoms on the surface, in its bonds and beneath it. From the lowest, 200 more were tried on another learned potential. The lowest structures on like materials, at a neighbouring coverage (after a further search) and with other added elements were also tried here, first on a learned potential. The surface's own atoms could move, but none was added or lost. A structure didn't count if a molecule had come off (but for a hydride that hydrogen bonds hold), if two like added atoms had bonded, if one lay among the held atoms, or if it stood over 6 Å above the starting top. DFT calculated 20 of them and relaxed 13, with PET-MAD-S choosing the optimiser's steps. The lowest in this cell needn't be the real surface's form, nor one that it can reach.", "known_errors": "This surface's values haven't been checked against measurements. On elemental metals, r²SCAN+rVV10 overbound 14 measured adatoms by a mean 12% of their bonds (0.41 eV), and RPBE erred by 5%. Against nine measured enthalpies of reactions among main-group gases, the bare electronic energies were off by a mean 2% (0.16 eV) in r²SCAN+rVV10, 8% in RPBE, 5% in rev-vdW-DF2 and 2% in HSE06. Against four of tungsten's fluorides, which also lack spin–orbit coupling, r²SCAN+rVV10 overbound by a mean 7% (0.9 eV). Removal energies haven't been checked against measurements, and aren't etch rates. They can jump by several eV between coverages, with how well the hole heals. Of about 1,600 whose remaining atoms another calculation also reached, a fifth were over 10% lower with the rest in its lowest known form. RPBE's removal energies can be far below the others'. In one test each on Si, TiN and HfO₂, relaxing the slabs in RPBE at its own volume raised them by 1, 5 and 19% (up to 0.65 eV), which closed under a fifth of that difference. A second search, twice as hard and from another seed, ended over 0.05 eV a cell above or below the first in 3 of 78 plain overlayers, and in 33 of 76 rebuilt layers. Those 33 differed by a median 3% of the mean reaction energy (0.04 eV), and four by over 10%. On the same structures and one k-point, VASP differed from our DFT code by a mean 0.7% in both 173 reaction energies (0.01 eV) and 100 removal energies (0.03 eV). Lower structures can still have been missed. A rebuilt layer's shift of levels depends on the structure that its search ended in, which all the methods share. In 76 such layers a second search moved it by a mean 22% (0.24 eV) in r²SCAN+rVV10, and by up to 2 eV, with a change of sign. It moved 78 plain overlayers' shifts by a mean 4%, and seven of those by 0.05 to 0.5 eV.", "lowest_structure_in_r²SCAN+rVV10": "Back bonds broken in the cell: 3 (3 of them to the starting surface's bridging OH, NHₓ or F). Added atoms that lie beneath a neighbour, other than H on N, O or a halogen: 0. Still whole: 0 of the 6 HF. Formed, and still on the surface: 6 H₂O (6 bonded to an atom of the surface).", "reaction_energies_eV (negative is downhill)": [{"reaction": "HF(g) → HF(surface, split or whole)", "mean_from_the_starting_surface": {"r²SCAN+rVV10": -1.84, "RPBE": -1.22, "rev-vdW-DF2": -1.62, "HSE06": -1.55}, "methods_on_its_sign": "they agree", "mean_from_4_to_6_in_the_cell": {"r²SCAN+rVV10": -1.76, "RPBE": -1.29, "rev-vdW-DF2": -1.59, "HSE06": -1.47}}], "taking_off_an_atom": {"about": "The energy to take one atom of the surface into the gas, alone or with ligands from within 5 Å. PET-MAD-S ranked up to 12 unlike atoms that have enough within that reach, mostly with only their own and the nearest others, and DFT relaxed what the easiest of those left behind. That had no further search, so each value is an upper bound on its reaction's energy in this cell. A lone atom was taken from a modified site. Bonds and moves are net changes, since a like atom can drop into the hole. Only these products were tried.", "from_this_surface": [{"leaves_as": "HfF₄(g)", "its_unpaired_electrons_in_r²SCAN+rVV10": 0, "energy_eV": {"r²SCAN+rVV10": 8.42, "RPBE": 4.88, "rev-vdW-DF2": 7.31, "HSE06": 6.99}, "methods_on_the_sign": "they agree", "bonds_cut": {"Hf–F": 5, "Hf–O": 6}, "its_ligands": "It had 1 of its 4 ligands, and took 3 from other atoms.", "atoms_tried": 3, "largest_move_of_the_rest_Å": 2.83}, {"leaves_as": "H₂O(g)", "its_unpaired_electrons_in_r²SCAN+rVV10": 0, "energy_eV": {"r²SCAN+rVV10": 1.36, "RPBE": 0.64, "rev-vdW-DF2": 1.18, "HSE06": 1.02}, "methods_on_the_sign": "they agree", "bonds_cut": {"Hf–O": 1}, "its_ligands": "It had 2 of its 2 ligands already.", "atoms_tried": 7, "largest_move_of_the_rest_Å": 0.15}]}, "the_modified_layer": {"about": "All in r²SCAN+rVV10, as means over each group. For the surface's own atoms, two numbers are the values before and after the modification. Bonds are judged by distance. A back bond joins two of the starting surface's atoms, other than H and terminal groups, and counts as broken once it's 25% longer or another atom has gone into it. ICOHP (more negative for a stronger covalent bond, and not a bond energy) and the bond order ICOBI come from our DFT code's own, still provisional projection, and compare only between bonds of the same elements. Bader's charges are left out where their basins are in doubt. Löwdin's depend on the projection, and show only trends.", "added_atoms": [{"atoms": "3 F, bonded to 1 Hf", "height_over_those_Å": 2.02, "Bader_charge_e": -0.79, "Löwdin_charge_e": -0.52, "F–Hf": {"length_Å": 2.088, "ICOHP_eV": -4.53, "ICOBI": 0.47}}, {"atoms": "3 F, bonded to 2 Hf", "height_over_those_Å": 1.27, "Bader_charge_e": -0.78, "Löwdin_charge_e": -0.47, "F–Hf": {"length_Å": 2.142, "range_Å": [2.11, 2.18], "ICOHP_eV": -3.85, "ICOBI": 0.39}}, {"atoms": "6 H, bonded to 1 O", "height_over_those_Å": 0.06, "Bader_charge_e": 0.64, "Löwdin_charge_e": 0.42, "H–O": {"length_Å": 0.979, "ICOHP_eV": -9.02, "ICOBI": 0.74}}], "lowest_and_highest_added_atom_over_the_starting_top_Å": [-1.25, -0.01], "mean_distance_to_the_nearest_like_added_atom_Å": {"F": 3.87, "H": 2.9}, "the_surface's_atoms": [{"atoms": "9 Hf, bonded to 1 F of the added atoms", "rise_Å": -0.04, "Bader_charge_e": [2.72, 2.74], "change_of_Löwdin_charge_e": 0.01, "back_bonds_an_atom": {"before": 6.3, "kept": 6.0, "broken": 0.3}, "kept_back_bonds": {"to": "O", "length_Å": [2.147, 2.138], "ICOHP_eV": [-4.44, -4.5], "ICOBI": [0.537, 0.538]}}, {"atoms": "6 O, bonded to 1 H of the added atoms", "rise_Å": 0.79, "Bader_charge_e": [-1.29, -1.23], "change_of_Löwdin_charge_e": 0.07, "back_bonds_an_atom": {"before": 1.0, "kept": 0.5, "broken": 0.5}, "kept_back_bonds": {"to": "Hf", "length_Å": [2.123, 2.284], "ICOHP_eV": [-4.67, -3.14], "ICOBI": [0.574, 0.356]}}], "broken_back_bonds_in_the_cell": 3}, "levels_eV": {"about": "The edges are the highest filled and lowest empty levels on the mesh, from the vacuum over the top face. The whole slab's are often states of its untreated back. They are a thin slab's, which may be surface states, and aren't the bulk's ionisation energy or electron affinity.", "edges": {"r²SCAN+rVV10": {"before": {"whole_slab": [-7.01, -2.14]}, "after": {"whole_slab": [-6.51, -1.64]}}, "HSE06": {"before": {"whole_slab": [-7.74, -1.76]}, "after": {"whole_slab": [-7.26, -1.26]}}}, "rise_of_the_vacuum_level_over_the_held_atoms'_potential": {"r²SCAN+rVV10": -0.49, "RPBE": -0.47, "rev-vdW-DF2": -0.49, "HSE06": -0.47}}, "other_structures": {"others_that_r²SCAN+rVV10_relaxed_to_within_0.01_to_0.2_eV_a_cell": 1, "some_with_other_sites_or_bonds (which needn't be the next lowest)": [{"r²SCAN+rVV10_energy_above_this_one_eV_a_cell": 0.37, "added_atoms": "6 F bonded to 1 Hf; 6 H bonded to 1 O. Broken bonds of the surface's own: 0."}]}, "structure": {"about": "Relaxed in r²SCAN+rVV10, in Cartesian Å, and without its 81 deepest atoms.", "cell": [[11.87, 0.0, 0.0], [-4.945, 11.033, 0.0], [0.0, 0.0, 31.0]], "added": ["H -2.12 10.35 13.28", "H 3.49 6.67 13.28", "H 9.09 2.99 13.28", "H 5.23 4.35 13.26", "H -0.38 8.03 13.25", "H 10.84 0.68 13.25", "F 7.62 2.51 12.74", "F 2.01 6.19 12.74", "F -3.59 9.86 12.74", "F 0.42 2.52 12.04", "F 1.08 9.87 12.04", "F 6.68 6.20 12.04"], "others": ["H 9.82 4.33 13.59", "H 4.22 8.01 13.59", "H 3.56 0.65 13.59", "O 4.38 7.09 13.32", "O -1.22 10.77 13.32", "O 9.99 3.41 13.32", "H 6.08 3.05 13.12", "H 0.47 6.73 13.12", "H 6.74 10.41 13.12", "O 5.16 3.40 13.09", "O -0.45 7.08 13.09", "O 5.82 10.76 13.09", "O 3.22 1.70 11.52", "O 3.88 9.05 11.52", "O -2.38 5.37 11.52", "O -1.57 8.93 11.32", "O 9.64 1.58 11.32", "O 4.03 5.25 11.32", "Hf -1.28 3.53 11.12", "Hf 4.99 7.21 11.12", "Hf -0.62 10.89 11.12", "O 5.68 1.41 11.08", "O 0.08 5.09 11.08", "O 6.34 8.76 11.08", "Hf 4.49 3.25 10.89", "Hf 5.15 10.61 10.89", "Hf -1.12 6.93 10.89", "Hf -3.60 9.35 10.71", "Hf 7.61 2.00 10.71", "Hf 2.01 5.68 10.71", "O 0.88 7.50 10.64", "O 6.49 3.82 10.64", "O 0.22 0.14 10.64", "Hf 2.14 9.07 10.41", "Hf 1.48 1.72 10.41", "Hf 7.75 5.39 10.41", "O 2.41 3.70 10.10", "O -3.20 7.38 10.10", "O 8.01 0.02 10.10", "O -2.33 10.93 9.89", "O 8.88 3.57 9.89", "O 3.28 7.25 9.89", "O 6.04 6.40 9.57", "O 0.43 10.07 9.57", "O -0.23 2.72 9.57"]}, "beyond_DFT": {"method": "The RPA is exact exchange and the random-phase approximation's correlation on PBEsol's orbitals, in our DFT code, as single points without spin on the r²SCAN+rVV10 structures, and rSE adds renormalised single excitations. The slabs have one shifted k-point, or 2×2 where that needed a large correction, and 10 Å or more of vacuum, and the response a cutoff of 200 eV, with our DFT code's own corrections for the mesh and that cutoff. A 2×2 mesh moved three such energies by at most 2%, and six with large corrections by 1 to 22% (about 0.02 eV at most). 400 eV moved three on Si(100) by about 1%. These values haven't been checked against measurements.", "k_mesh": "1×1", "reaction": "HF(g) → HF(surface, split or whole)", "mean_from_the_starting_surface_eV": {"RPA": -1.63, "RPA+rSE": -1.8}, "doubts": ["rSE may overbind on a metal with an empty d shell: against 13 measured adsorptions on TiO₂ it did so by a mean 29% (0.23 eV), where the plain RPA erred by 8%."]}, "run_times": ["r²SCAN+rVV10 relaxation of the starting surface in our DFT code, with other functionals' single points (126 atoms): 916 s on 16 vCPUs (AMD EPYC).", "r²SCAN+rVV10 relaxations of a gas in our DFT code, with other functionals' single points, 3 runs (2 to 5 atoms): 202 to 1,851 s each on 8 vCPUs (AMD EPYC).", "relaxations with the treatment undone, on the learned potential PET-MAD-S (1.6): 49 s on 16 vCPUs (Intel Xeon).", "HSE06 single points in our DFT code, from r²SCAN+rVV10's states (126 atoms): 82 s on one H100.", "basin hopping on the learned potentials PET-MAD-XS and PET-MAD-S (1.6), 3 runs (138 atoms): 3,011 to 4,389 s each on 16 vCPUs (AMD EPYC, Intel Xeon).", "random changes to structures, with no calculation: 9 s on 4 vCPUs (AMD EPYC).", "relaxations with a learned potential, and not DFT, 5 runs (138 atoms): 1 to 34 s each on one shared H100.", "r²SCAN+rVV10 relaxations of a coverage's candidates in our DFT code, with other functionals' single points (138 atoms): 7,155 s on 16 vCPUs (AMD EPYC).", "r²SCAN+rVV10 relaxations of the surfaces that products leave behind, in our DFT code, with other functionals' single points (135 atoms): 2,748 s on 16 vCPUs (AMD EPYC).", "HSE06 single points in our DFT code, from r²SCAN+rVV10's states (138 atoms): 165 s on one H200.", "the RPA on PBEsol's orbitals, in our DFT code, 3 runs (2 to 138 atoms): 10 to 68 s each on one H200."]}